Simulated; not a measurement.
{"formula": "WMoCr2", "space_group": "P4/mmm", "property": "magnetic moments under pressure", "method": {"name": "r²SCAN, from cells of slightly less and more volume with the shape and atoms relaxed, at 0 K", "program": "dft", "known_error": "In our tests of r²SCAN on three strongly magnetic metals, the net moment's fall with pressure was within 12% of the measured one in two of them, but three times too small in YFe₂, and in 29 crystals whose d ln m/d ln V was 1 or more, another meta-GGA found no magnetic order in half, and typically differed by a factor of two in the rest."}, "notes": ["The values leave out spin–orbit coupling.", "The remaining notes are on the crystal's structure and ground state.", "r²SCAN puts the magnetic metals Cr, Fe and Co too low in energy beside many of their compounds, so one that has been made can seem unstable, most of all where that element is among its competing phases."], "caution": "The crystal's structure or ground state is in some doubt; see the notes after the results.", "values": {"log_moment_slope_with_log_volume": 15.5, "hydrostatic_bulk_modulus_GPa": 263}, "structure": {"cell": {"a": 3.009, "c": 6.02}, "sites": [["W", "1a", 0, 0, 0], ["Mo", "1b", 0, 0, 0.5], ["Cr", "2h", 0.5, 0.5, 0.2507]], "relaxed_in": "r²SCAN", "starting_structure": "a calculated one from the Alexandria database"}, "ground_state": {"method": "r²SCAN", "program": "dft", "energy_above_hull_meV_per_atom": 167, "magnetic_order": "ferrimagnetic", "kind_of_order_is_decided_in_this_method": false}, "notes_on_the_results": {"notes": ["With 2% less and more volume (steps of 0.02 in ln V), and the shape and atoms relaxed, in the same magnetic order, the pressure changes by +5.54 and −4.97 GPa, which is a bulk modulus of 263 GPa. Each 1% of volume changes a by 0.33% and c by 0.34%.", "The integral of the spin density's size, which is 0.38 μB per atom, changes by −30.10% when squeezed and by +31.82% when stretched, so d ln m/d ln V is 15.48. The net moment changes by −0.065 and +0.054 μB per formula unit.", "The remaining notes are on the crystal's structure and ground state.", "DFT often gives a metal weak moments that the real one lacks, so this one's may not be real."]}, "run_times": {"this_property": ["r²SCAN relaxation in a fixed cell, 6 runs (4 atoms, 3,872 k-points, spin-polarised): from 10 s (2 steps) to 32 s (3 steps) on 16 vCPUs, summing to 1.9 min."]}}